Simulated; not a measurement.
{"formula": "NbV2C2", "space_group": "R-3m", "property": "relaxed structure and formation energy", "method": {"name": "r²SCAN", "program": "dft", "known_error": "On alloys and other crystals with few anions or none in our tests, it missed measured formation enthalpies by 0.05 eV per atom and volumes by 1.5% on average. Its competing phases and elements may have used one too. Put on one zero, their energies agreed within 0.13 meV per atom in nine of ten, but about one magnetic run in fifty ended in another state."}, "notes": ["A learned potential took the relaxation's first steps, and DFT finished it. No distortion of lower symmetry was looked for, except any that an order of spins or orbitals brings, so the crystal may be unstable against one.", "The hull is built from a list of measured and predicted phases of these elements, in the same method. Most of those were relaxed by a learned potential and then loosely by DFT, which in a few left the potential's cell as it was.", "In our tests the cohesive energies of 22 transition metals missed by 0.4 eV per atom on average, and a compound carries its elements' errors in proportion.", "The states at the Fermi level are averaged over about 0.1 eV.", "The formation energy is relative to bcc Nb, bcc V and graphite.", "Our list of phases has no other structure of this formula, so none was compared."], "structure": {"cell": {"a": 3.022, "c": 21.097}, "sites": [["Nb", "3a", 0, 0, 0], ["V", "6c", 0, 0, 0.2196], ["C", "6c", 0, 0, 0.3995]], "relaxed_in": "r²SCAN", "before_relaxation": {"source": "a calculated one from the Alexandria database", "space_group": "R-3m", "cell": {"a": 3.041, "c": 21.181}, "sites": [["Nb", "3a", 0, 0, 0], ["V", "6c", 0, 0, 0.2195], ["C", "6c", 0, 0, 0.3996]]}}, "values": {"formation_energy_eV_per_atom": -0.572, "energy_above_hull_meV_per_atom": 64, "cohesive_energy_eV_per_atom": 6.77, "band_gap_eV": 0.0, "states_at_fermi_level_per_eV_per_atom": 0.49, "unenhanced_sommerfeld_coefficient_mJ_per_K2_per_mol_of_atoms": 1.15, "density_g_per_cm3": 6.53, "volume_Å3_per_atom": 11.13, "magnetic_order": "none", "dimensions_of_bonding": 3, "is_polar": false, "nearest_neighbours_Å": {"V–C": 2.01, "Nb–C": 2.23}, "neighbours": {"Nb": "6 C at 2.23 Å, 6 V at 2.97 Å and 6 Nb at 3.02 Å [NbC₆ octahedron, angles 85 to 95°]", "V": "3 C at 2.01 Å, 9 V (3 at 2.83 and 6 at 3.02 Å) and 3 Nb at 2.97 Å", "C": "3 V at 2.01 Å and 3 Nb at 2.23 Å"}, "lowest_mixture_of_other_formulas": [{"formula": "V2C", "space_group": "Pnma", "share_of_atoms": 0.45, "formation_energy_eV_per_atom": -0.572, "structure_is_by_analogy": true}, {"formula": "Nb6C5", "space_group": "P3_112", "share_of_atoms": 0.367, "formation_energy_eV_per_atom": -0.702, "structure_is_by_analogy": true}, {"formula": "V6C5", "space_group": "P3_112", "share_of_atoms": 0.183, "formation_energy_eV_per_atom": -0.662, "structure_is_from": "the Materials Project"}], "energy_above_that_mixture_meV_per_atom": 64}, "notes_on_the_results": {"notes": ["Through its 6 C, Nb shares edges with 6 Nb and 6 V, and corners with 6 V. Through its 3 C, V shares edges with 3 Nb, and corners with 3 Nb and 6 V (V–C–V 97°).", "The V₂C in the mixture lies 9 meV per atom below a measured form, which is in space group Pbcn (COD 1533881).", "No lower state came from starting with parallel or opposed spins."]}, "run_times": {"relaxation_and_ground_state": ["The learned potential PET-OMat, first guess at the structure, which DFT may not use (5 atoms): 7 s on 4 vCPUs (Intel Xeon).", "r²SCAN single point, 10 runs: from 6 s (5 atoms, 722 k-points, light settings) to 10 s (5 atoms, 2,000 k-points) on 4 vCPUs (AMD EPYC), summing to 81 s.", "r²SCAN single point, 2 runs (10 atoms, 392 k-points, spin-polarised, light settings): 11 to 12 s each on 16 vCPUs (AMD EPYC).", "r²SCAN relaxation (5 atoms, 784 k-points, 6 steps): 12 s on 4 vCPUs (AMD EPYC).", "r²SCAN relaxation (5 atoms, 2,000 k-points, 5 steps): 8 s on 16 vCPUs (AMD EPYC).", "r²SCAN single point with band energies (5 atoms, 1,024 k-points, bands at 438 k-points): 8 s on 4 vCPUs (AMD EPYC).", "Together these used 15 vCPU-minutes."]}}